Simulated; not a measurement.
{"formula": "Cs2LaGdS4", "space_group": "P-3m1", "property": "Mössbauer parameters", "of": {"nucleus": "155Gd"}, "method": {"name": "r²SCAN+rVV10", "program": "dft", "known_error": "In our tests its isomer shifts missed 17 measured ones by 0.02 mm/s on average, of a range of 0.7."}, "notes": ["The parameters are for atoms at rest. Velocities are for the γ ray of 86.5 keV. The coupling is eQVzz, for the ground level's tabulated quadrupole moment Q of +1270 mb (Stone, IAEA, INDC(NDS)-0833, 2021).", "The isomer shift is against a source in SmPd₃, from the density at the nucleus by a straight line that is fitted to the measured shifts of 17 sites. Thirteen of those sites are in closely related silicides, and none is in an oxide. In our tests on three metals, Vzz was 0.4 to 1.6 times the measured one.", "Spin–orbit coupling is left out, which can move the gradients at and beside Gd. In our tests it moved some heavy elements' by next to nothing, and Bi's in Bi₂Se₃ by over half.", "The gradients are those of the magnetic state, whose order, uneven filling of the orbitals or slight distortion can give a site a gradient or an asymmetry that the structure's symmetry forbids.", "The remaining notes are on the crystal's structure and ground state.", "The gap in r²SCAN+rVV10 is typically 20 to 30% too narrow, by our tests.", "r²SCAN+rVV10 can choose the wrong magnetic order, or give one to a crystal that really has none."], "structure": {"cell": {"a": 4.204, "c": 16.055}, "sites": [["Cs", "2d", "1/3", "2/3", 0.254], ["La", "1a", 0, 0, 0], ["Gd", "1b", 0, 0, 0.5], ["S", "2d", "1/3", "2/3", 0.5896], ["S", "2d", "1/3", "2/3", 0.9022]], "relaxed_in": "r²SCAN+rVV10", "starting_structure": "a calculated one from the Open Quantum Materials Database"}, "values": {"sites": {"Gd": {"isomer_shift_mm_per_s": 0.53, "quadrupole_coupling_mm_per_s": 3.45, "Vzz_1e21_V_per_m2": 7.84, "asymmetry": 0.0, "Vzz_axis": "along c"}}}, "ground_state": {"method": "r²SCAN+rVV10", "program": "dft", "energy_above_hull_meV_per_atom": 9, "magnetic_order": "antiferromagnetic"}, "notes_on_the_results": {"notes": ["No hyperfine field is given, since in our tests at Eu and Gd its contact part was 3 to 8 times the whole measured field."]}, "run_times": {"this_property": ["r²SCAN+rVV10 single point with electric field gradients (16 atoms, 144 k-points, spin-polarised): 45 s on 16 vCPUs (Intel Xeon)."]}}